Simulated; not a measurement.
{"formula": "LaY2Pd9", "space_group": "R-3m", "property": "optical response and colour of a metal", "method": {"name": "r²SCAN", "program": "dft", "known_error": "In our tests on 21 metals, its reflectance near 633 nm missed the measured one by 4 percentage points in the median, but by 19 to 28 in copper, TiN and AuAl₂, and in an earlier test by 38 in VN."}, "notes": ["The spectrum is that of independent particles, without local fields or spin–orbit coupling. The free electrons' damping isn't calculated, but taken as 0.1 eV. The transitions between bands are smeared by 0.1 eV, and their lifetimes, which would smooth peaks and dips, are left out.", "A reflectance is a flat surface's at normal incidence, and the colour is that of its mirror reflection in daylight. They and ε are means over polarisations. The film is free-standing and has that mean ε, and the sunlight is AM1.5G. The sphere is far smaller than the wavelength, and a value for a range is a mean over photon energy.", "r²SCAN misplaces the f levels of La, so the transitions from or to them are unreliable.", "The lowest plasmon is taken as the first energy at which ε₁ rises through zero with an ε₂ under 2, or under 5 if that zero is sharp. The strongest peak of energy loss can lie far higher. Over 8 eV ε₁ often grazes zero, so the plasmon can be many eV wide, and another zero could have counted. Its energy hasn't been tested against measurement."], "caution": "The crystal's structure or ground state is in some doubt; see the notes after the results.", "structure": {"cell": {"a": 5.367, "c": 26.701}, "sites": [["La", "3a", 0, 0, 0], ["Y", "6c", 0, 0, 0.1397], ["Pd", "3b", 0, 0, 0.5], ["Pd", "6c", 0, 0, 0.3334], ["Pd", "18h", 0.1648, 0.8352, 0.2474]], "relaxed_in": "r²SCAN", "starting_structure": "a guess, made by putting other elements into a known structure and scaling its cell"}, "values": {"unscreened_plasma_energy_of_free_electrons_eV": 3.01, "least_unscreened_plasma_energy_over_polarisations_eV": 2.66, "polarisation_of_plasmon_and_onset": "across c", "lowest_plasmon_eV": 9.2, "interband_onset_eV": null, "reflectance_percent": {"450 nm": 56, "550 nm": 58, "633 nm": 60, "650 nm": 59}, "permittivity_at_633_nm": {"ε1": -2.5, "ε2": 25}, "interband_ε2": {"0.5 eV": 45, "0.75 eV": 37, "1 eV": 36, "1.25 eV": 35, "1.5 eV": 33, "2 eV": 24, "3 eV": 14, "5 eV": 6.8}, "plasmonic_quality_−ε1/ε2_at_633_nm": 0.1, "colour_CIELAB": {"L*": 81, "a*": 0, "b*": 2, "C*": 2}, "sunlight_absorbed_by_an_opaque_piece_percent": 41, "daylight_through_a_10_nm_film_percent": 21, "width_of_hyperbolic_range_eV": 0.0, "absorption_of_a_small_sphere_in_water_um2_per_um3": {"400 to 700 nm": 15, "700 to 1350 nm": 4.2}, "mean_interband_ε2_from_800_to_2500_nm": 36}, "ground_state": {"method": "r²SCAN", "program": "dft", "energy_above_hull_meV_per_atom": 102, "magnetic_order": "none"}, "notes_on_the_results": {"notes": ["The free electrons' plasma energy is 3.01 eV (3.2 across c and 2.7 along c). The plasmon is given for light polarised across c, where the crystal conducts best. That polarisation's ε₁ first rises through zero at 0.90 eV, but with an ε₂ of 35 that is too damped to count as a plasmon. The lowest zero that is sharp, or has little loss, is the plasmon at 9.20 eV.", "For light polarised across c, the ε₂ of the transitions between bands is already over 1 at 0.3 eV, the lowest energy that is looked at, so no onset is given. A clear window, in which it stays under 1 just above the plasmon, is looked for only where the plasmon lies under 5 eV.", "At 633 nm, by axis, ε is 1.9 + 25i across c and −11 + 24i along c. Depending on the polarisation, it reflects 56% across c and 67% along c, a contrast of 11 points.", "The absorption of a small sphere of it in water has no strong, clear peak between 0.5 and 5 eV, but rises to 74 μm² per μm³ by 5 eV. The sphere's plasmon needs ε₁ near −3.5 and a small ε₂.", "From 1.49 eV to 2.09 eV, ε₁ is negative for one polarisation and positive for another, and that is the widest of several such stretches. But to count as hyperbolic it has to be larger in size than ε₂ in both, and no such range is 0.05 eV wide. Within that stretch it comes nearest at 1.59 eV, where ε is 4.6 + 28i across c and −8.2 + 44i along c.", "The remaining notes are on the crystal's structure and ground state.", "Another structure of this formula, one from Alexandria in space group P4/mmm, lies 100 meV per atom below the crystal."]}, "run_times": {"this_property": ["r²SCAN single point with independent-particle optics (12 atoms, 256 k-points, 230 bands, k·p interpolation between the k-points): 3.3 min on 4 vCPUs (Intel Xeon)."]}}